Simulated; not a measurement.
{"formula": "Ca9Sb3N2", "space_group": "P-3m1", "property": "relaxed structure and formation energy", "method": {"name": "r²SCAN+rVV10", "program": "dft"}, "notes": ["A learned potential took the relaxation's first steps, and DFT finished it. No distortion of lower symmetry was looked for, except any that an order of spins or orbitals brings, so the crystal may be unstable against one.", "The values with spin–orbit coupling rest on a further run, with no atom moved. All the others leave it out.", "The hull is built from a list of measured and predicted phases of these elements, in the same method. Most of those were relaxed by a learned potential and then loosely by DFT, which in a few left the potential's cell as it was.", "The states at the Fermi level are averaged over about 0.1 eV.", "A label such as Ca1 counts that element's sites, in the structure's order.", "The formation energy is relative to fcc Ca, rhombohedral Sb and N₂ molecules.", "Our list of phases has no other structure of this formula, so none was compared."], "values": {"formation_energy_eV_per_atom": -1.143, "energy_above_hull_meV_per_atom": 37, "cohesive_energy_eV_per_atom": 3.85, "band_gap_eV": 0.0, "states_at_fermi_level_per_eV_per_atom": 0.2, "unenhanced_sommerfeld_coefficient_mJ_per_K2_per_mol_of_atoms": 0.47, "density_g_per_cm3": 3.61, "volume_Å3_per_atom": 24.78, "magnetic_order": "none", "formation_energy_with_spin_orbit_eV_per_atom": -1.142, "band_gap_with_spin_orbit_eV": 0.0, "states_at_fermi_level_with_spin_orbit_per_eV_per_atom": 0.2, "dimensions_of_bonding": 3, "is_polar": false, "nearest_neighbours_Å": {"Ca–N": 2.34, "Ca–Sb": 3.43}, "neighbours": {"Ca1": "2 N at 2.44 Å (180° apart), 8 Ca (4 at 3.37 and 4 at 3.44 Å) and 4 Sb (2 at 3.44 and 2 at 3.46 Å)", "Ca2": "1 N at 2.34 Å, 4 Ca (2 at 3.33 and 2 at 3.37 Å) and 4 Sb (1 at 3.43 and 3 at 3.45 Å)", "Sb1": "12 Ca (6 at 3.43 and 6 at 3.44 Å) [cuboctahedron]", "Sb2": "12 Ca (9 at 3.45 and 3 at 3.46 Å) [cuboctahedron]", "N": "6 Ca (3 at 2.34 and 3 at 2.44 Å) [NCa₆ octahedron]"}, "lowest_mixture_of_other_formulas": [{"formula": "Ca3SbN", "space_group": "Pm-3m", "share_of_atoms": 0.714, "formation_energy_eV_per_atom": -1.332, "structure_is_from": "the Materials Project"}, {"formula": "Ca2Sb", "space_group": "I4/mmm", "share_of_atoms": 0.214, "formation_energy_eV_per_atom": -1.066, "structure_is_from": "the Materials Project"}, {"formula": "Ca", "share_of_atoms": 0.071}], "energy_above_that_mixture_meV_per_atom": 37}, "structure": {"cell": {"a": 6.888, "c": 8.443}, "sites": [["Ca", "3e", 0.5, 0, 0], ["Ca", "6i", 0.1724, 0.8276, 0.3252], ["Sb", "1a", 0, 0, 0], ["Sb", "2d", "1/3", "2/3", 0.6641], ["N", "2d", "1/3", "2/3", 0.167]], "relaxed_in": "r²SCAN+rVV10", "before_relaxation": {"source": "a calculated one from the Alexandria database", "space_group": "P-3m1", "cell": {"a": 6.958, "c": 8.521}, "sites": [["Ca", "3e", 0.5, 0, 0], ["Ca", "6i", 0.1725, 0.8275, 0.3249], ["Sb", "1a", 0, 0, 0], ["Sb", "2d", "1/3", "2/3", 0.6646], ["N", "2d", "1/3", "2/3", 0.1677]]}}, "notes_on_the_results": {"notes": ["The relaxed crystal is itself among the listed phases, one from Alexandria.", "No moments survive from a start with parallel spins."], "on_the_method": {"known_error": "On compounds with a large volume per atom in our tests, it missed measured formation enthalpies by 0.06 eV per atom and volumes by 1.7% on average. Its competing phases and elements may have used any of our builds. Put on one zero, their energies agreed within 0.13 meV per atom in nine of ten, but about one magnetic run in fifty ended in another state."}}, "run_times": {"relaxation_and_ground_state": ["The learned potential PET-MAD, first guess at the structure, which DFT may not use (14 atoms): 13 s on 4 vCPUs (AMD EPYC).", "r²SCAN+rVV10 single point, 2 runs (14 atoms): 11 s (5×5×5 k-mesh, light settings) and 17 s (36 k-points, spin-polarised) on 4 vCPUs (AMD EPYC).", "r²SCAN+rVV10 single point, 2 runs (14 atoms): 8 s (288 k-points) and 8 s (5×5×5 k-mesh, spin-polarised, light settings) on 16 vCPUs (AMD EPYC).", "r²SCAN+rVV10 relaxation (14 atoms, 144 k-points, 5 steps): 12 s on 16 vCPUs (AMD EPYC).", "r²SCAN+rVV10 single point with band energies (14 atoms, 144 k-points, bands at 104 k-points): 14 s on 16 vCPUs (AMD EPYC).", "r²SCAN+rVV10 single point with density of states (14 atoms, 72 k-points, 576-point k-mesh for the density of states): 13 s on 16 vCPUs (AMD EPYC).", "r²SCAN+rVV10+SOC single point with density of states (14 atoms, 72 k-points, 576-point k-mesh for the density of states): 37 s on 16 vCPUs (AMD EPYC).", "Together these used 27 vCPU-minutes."]}}